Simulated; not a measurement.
{"subject": "Diffusion of Mg along the (10-13)[1-210] symmetric tilt boundary of Ru (hcp)", "series": ["Solutes and the host's own atoms diffusing along the (10-13)[1-210] symmetric tilt boundary of Ru (hcp), in which the moving element changes", "Diffusion of Mg along grain boundaries of Ru (hcp), in which the boundary changes", "Diffusion of Mg along the (10-13)[1-210] symmetric tilt boundary of metals, in which the host changes"], "method": "Plane-wave PAW r²SCAN, at a cutoff of 450 eV, with no spin–orbit coupling, zero-point energy, tunnelling or entropy. The periodic cell has 132 sites and one defect, 8.1 Å from its images. Its size is fixed, as are the atoms at its second boundary, 13.5 Å away. The perfect crystal's cell has 96 sites, and meshes that are about as dense. A learned potential proposed the defect's forms and the hops between them, some of several atoms at once, within about 4.5 Å of the boundary. An optimiser of ours then relaxed on r²SCAN's forces the forms that might be lowest, and the forms and saddles of the lowest routes, aiming at 0.03 eV/Å, on 6 k-points and with a Gaussian smearing of 0.25 eV. Those runs had no spin. It passed by those of the host's hops that the potential, corrected by the case's DFT results, put about 0.3 eV or more under their route's top. Hops in which atoms pass from site to site in a ring round the cell were left out. Each relaxed hop was traced from end to end, in steps that move no atom by more than about 1 Å, so a short one may have no points but its ends and its top. No frequencies were calculated. Each energy is a single point on 30 k-points, with a search for lower electronic states, extrapolated from a smearing of 0.15 eV. There the program solves a few k-points and interpolates to the rest, and the search's trials take a coarser mesh. The other methods are such single points on r²SCAN's deciding structures, on 30 k-points, scaled to their own volume of Ru: PBEsol (360 eV, lengths × 0.9954) and RPBE (360 eV, lengths × 1.0116). Lengths, charges and moments are r²SCAN's. A route is a chain of hops that carries Mg on without end, at least partly along the named direction, and its migration barrier is its highest point over that defect's lowest form. A guest and its vacancy or extra atom travel together, within about half the cell's width, so routes on which they part are left out. Each activation energy counts from the lowest state in its own cell, so where the boundary binds the mover it can have a higher one than the crystal and still carry more. An activation energy adds the cost of forming that defect from the lowest state of Mg in the same cell, with the host's atoms taken from or given to the perfect crystal.", "known_errors": "In random cases without a gap, a second search, twice as hard and on another potential, changed the easiest direction's value by 0.03 eV on average (2% of the mean value), and by over 0.1 eV in 4 of 32, and the other direction's by 0.02 eV on average (1% of the mean value), and by over 0.1 eV in 3 of 32. In tests, mostly of metals' grain boundaries, a new search in a cell of about twice the area changed the easiest direction's value by 0.15 eV on average (8% of the mean value), and by over 0.1 eV in 7 of 12, and the other direction's by 0.13 eV on average (6% of the mean value), and by over 0.1 eV in 3 of 11. One ordered boundary or interface at 0 K isn't a real one, which is more disordered and has many routes.", "lab_check": "This sort missed its lab check, of activation energies in metals. Differences between guests in one metal were off by 0.41 eV, or 148% of their measured size. Differences between metals' self-diffusion were off by 0.50 eV, or 54% of their measured size. Most guests' measurements are of the triple product, which includes segregation, and were compared with the route's top over the guest in the perfect crystal. The median of three of our higher-energy boundaries stood for a polycrystal. Each was taken in its easiest direction, though a real polycrystal needs the harder ones too.", "clean_boundary": {"method": "r²SCAN", "crystal": "hcp", "disorientation_deg": 62.47, "energy_J_m2": 0.772, "excess_volume_A": 0.11, "work_of_separation_J_m2": 5.85, "roomiest_hole_radius_A": 2.06, "roomiest_hole_radius_in_the_bulk_A": 1.89, "repeat_in_coincidence_cells": 1, "found_by": "A search of 1,768 trials on interatomic potentials, ranked by the learned PET-MAD, varied the grains' slide, the boundary's number of atoms and its repeat, at the crystal's composition. r²SCAN relaxed the lowest candidates, and this is the lowest of those that ended soundly, or the simplest that ties with it."}, "in_the_perfect_crystal": [{"defect": "Mg on a site", "searched": {"PET-MAD": {"starts": 5, "forms": 1}, "r²SCAN": {"forms": 1}}, "forms": [{"form": "A", "Mg": {"neighbours_A": {"Ru": [2.69, 2.69, 2.69, 2.69, 2.69, 2.69, 2.74, 2.74, 2.74, 2.74, 2.74, 2.74]}, "next_atom_beyond_those_A": 3.77, "Voronoi_volume_A3": 14.1, "from_the_nearest_Ru_site_A": 0.0, "Bader_charge_e": 1.6}, "over_the_lowest_form_eV": {"r²SCAN": 0.0}}], "lowest_form_over_the_lowest_state_of_Mg_here_eV": {"r²SCAN": 0.0, "PBEsol": 0.0, "RPBE": 0.0}}, {"defect": "Mg in place of Ru, with one Ru vacancy", "searched": {"PET-MAD": {"starts": 40, "forms": 9, "paths": 32}, "r²SCAN": {"forms": 5, "paths": 3, "further_tops_looked_at": 1}}, "forms": [{"form": "A", "Mg": {"neighbours_A": {"Ru": [2.64, 2.65, 2.68, 2.68, 2.73, 2.73, 2.73, 2.78, 2.79, 2.8, 2.81]}, "next_atom_beyond_those_A": 3.66, "Voronoi_volume_A3": 15.7, "from_the_nearest_Ru_site_A": 0.15, "Bader_charge_e": 1.59}, "emptiest_Ru_site_before_it_was_emptied": {"neighbours_A": {"Ru": [2.64, 2.64, 2.64, 2.64, 2.64, 2.64, 2.7, 2.7, 2.7, 2.7, 2.7, 2.7]}, "next_atom_beyond_those_A": 3.78, "Voronoi_volume_A3": 13.5}, "nearest_atom_to_that_site_now_A": 2.5, "Mg_to_that_A": 2.5, "over_the_lowest_form_eV": {"r²SCAN": 0.0}}, {"form": "B", "Mg": {"neighbours_A": {"Ru": [2.66, 2.66, 2.68, 2.68, 2.69, 2.72, 2.74, 2.74, 2.78, 2.79, 2.87]}, "next_atom_beyond_those_A": 3.66, "Voronoi_volume_A3": 15.6, "from_the_nearest_Ru_site_A": 0.12, "Bader_charge_e": 1.58}, "emptiest_Ru_site_before_it_was_emptied": {"neighbours_A": {"Ru": [2.64, 2.64, 2.64, 2.64, 2.64, 2.64, 2.7, 2.7, 2.7, 2.7, 2.7, 2.7]}, "next_atom_beyond_those_A": 3.78, "Voronoi_volume_A3": 13.5}, "nearest_atom_to_that_site_now_A": 2.59, "Mg_to_that_A": 2.59, "over_the_lowest_form_eV": {"r²SCAN": 0.07}}, {"form": "C", "Mg": {"neighbours_A": {"Ru": [2.69, 2.69, 2.69, 2.69, 2.69, 2.69, 2.73, 2.74, 2.74, 2.74, 2.74, 2.75]}, "next_atom_beyond_those_A": 3.76, "Voronoi_volume_A3": 14.1, "from_the_nearest_Ru_site_A": 0.0, "Bader_charge_e": 1.59}, "emptiest_Ru_site_before_it_was_emptied": {"neighbours_A": {"Ru": [2.64, 2.64, 2.64, 2.64, 2.64, 2.64, 2.7, 2.7, 2.7, 2.7, 2.7, 2.7]}, "next_atom_beyond_those_A": 3.78, "Voronoi_volume_A3": 13.5}, "nearest_atom_to_that_site_now_A": 2.61, "Mg_to_that_A": 4.68, "over_the_lowest_form_eV": {"r²SCAN": 0.22}}], "lowest_form_over_the_lowest_state_of_Mg_here_eV": {"r²SCAN": 2.55, "PBEsol": 2.73, "RPBE": 2.38}, "main_hops": [{"hop": 1, "between_forms": ["B", "B"], "atoms_that_move_A": [["Mg", 2.47]], "Mg_at_the_top": {"neighbours_A": {"Ru": [2.43, 2.48, 2.49, 2.56, 2.89, 2.89, 2.89, 2.89]}, "next_atom_beyond_those_A": 3.48, "Voronoi_volume_A3": 17.4, "Bader_charge_e": 1.58}, "top_over_its_two_ends_eV": {"r²SCAN": [0.76, 0.76]}, "top_over_the_lowest_form_eV": {"r²SCAN": 0.83}}, {"hop": 2, "between_forms": ["B", "B"], "atoms_that_move_A": [["Ru", 2.77]], "Ru_at_the_top": {"neighbours_A": {"Ru": [2.37, 2.45, 2.45, 2.82, 2.82, 2.82, 2.82], "Mg": [2.58]}, "next_atom_beyond_those_A": 3.48, "Voronoi_volume_A3": 16.9, "Bader_charge_e": -0.11}, "top_over_its_two_ends_eV": {"r²SCAN": [2.22, 2.22]}, "top_over_the_lowest_form_eV": {"r²SCAN": 2.3}}, {"hop": 3, "between_forms": ["B", "C"], "atoms_that_move_A": [["Ru", 2.62]], "Ru_at_the_top": {"neighbours_A": {"Ru": [2.4, 2.44, 2.44, 2.53, 2.81, 2.81, 2.83, 2.83]}, "next_atom_beyond_those_A": 3.47, "Voronoi_volume_A3": 16.8, "Bader_charge_e": 0.06}, "top_over_its_two_ends_eV": {"r²SCAN": [2.27, 2.12]}, "top_over_the_lowest_form_eV": {"r²SCAN": 2.34}}], "lowest_route_in_any_direction": {"hops_in_a_repeat": 5, "repeat_A": 2.7, "highest_hop": 3, "migration_barrier_eV": {"r²SCAN": 2.34, "PBEsol": 2.43, "RPBE": 2.16}}}, {"defect": "Mg as an interstitial, or on a site beside an interstitial Ru atom", "not_calculated": "The learned potential put this defect's forms, and any routes that it found, over 1 eV above another's."}], "at_the_boundary": [{"defect": "Mg on a site", "searched": {"PET-MAD": {"starts": 24, "forms": 8}, "r²SCAN": {"forms": 3}}, "forms": [{"form": "A", "Mg": {"height_A": 0.0, "neighbours_A": {"Ru": [2.76, 2.76, 2.77, 2.78, 2.78, 2.78, 2.78, 2.78, 2.8, 2.8, 2.8, 2.8]}, "next_atom_beyond_those_A": 3.81, "Voronoi_volume_A3": 15.5, "from_the_nearest_Ru_site_A": 0.07, "Bader_charge_e": 1.6}, "over_the_lowest_form_eV": {"r²SCAN": 0.0}}], "lowest_form_over_the_lowest_state_of_Mg_here_eV": {"r²SCAN": 0.0, "PBEsol": 0.0, "RPBE": 0.0}}, {"defect": "Mg in place of Ru, with one Ru vacancy", "searched": {"PET-MAD": {"starts": 174, "forms": 145, "paths": 335}, "r²SCAN": {"forms": 27, "paths": 28, "further_tops_looked_at": 13}}, "forms": [{"form": "A", "Mg": {"height_A": 0.55, "neighbours_A": {"Ru": [2.55, 2.66, 2.66, 2.85, 2.85, 2.9, 2.9, 3.1, 3.1, 3.21]}, "next_atom_beyond_those_A": 3.27, "Voronoi_volume_A3": 18.4, "from_the_nearest_Ru_site_A": 0.73, "Bader_charge_e": 1.59}, "emptiest_Ru_site_before_it_was_emptied": {"height_A": 1.26, "neighbours_A": {"Ru": [2.51, 2.6, 2.6, 2.6, 2.65, 2.65, 2.7, 2.7, 2.7, 2.7, 2.78]}, "next_atom_beyond_those_A": 3.69, "Voronoi_volume_A3": 13.8}, "nearest_atom_to_that_site_now_A": 1.81, "Mg_to_that_A": 1.81, "over_the_lowest_form_eV": {"r²SCAN": 0.0}}, {"form": "B", "Mg": {"height_A": 1.19, "neighbours_A": {"Ru": [2.51, 2.63, 2.65, 2.68, 2.71, 2.72, 2.73, 2.77, 2.83, 2.99]}, "next_atom_beyond_those_A": 3.44, "Voronoi_volume_A3": 16.1, "from_the_nearest_Ru_site_A": 0.19, "Bader_charge_e": 1.58}, "emptiest_Ru_site_before_it_was_emptied": {"height_A": 1.26, "neighbours_A": {"Ru": [2.51, 2.6, 2.6, 2.6, 2.65, 2.65, 2.7, 2.7, 2.7, 2.7, 2.78]}, "next_atom_beyond_those_A": 3.69, "Voronoi_volume_A3": 13.8}, "nearest_atom_to_that_site_now_A": 2.39, "Mg_to_that_A": 2.55, "over_the_lowest_form_eV": {"r²SCAN": 0.47}}, {"form": "C", "Mg": {"height_A": 1.2, "neighbours_A": {"Ru": [2.52, 2.64, 2.65, 2.68, 2.69, 2.72, 2.73, 2.75, 2.76, 2.77, 2.8]}, "next_atom_beyond_those_A": 3.52, "Voronoi_volume_A3": 14.5, "from_the_nearest_Ru_site_A": 0.11, "Bader_charge_e": 1.58}, "emptiest_Ru_site_before_it_was_emptied": {"height_A": 1.26, "neighbours_A": {"Ru": [2.51, 2.6, 2.6, 2.6, 2.65, 2.65, 2.7, 2.7, 2.7, 2.7, 2.78]}, "next_atom_beyond_those_A": 3.69, "Voronoi_volume_A3": 13.8}, "nearest_atom_to_that_site_now_A": 2.37, "Mg_to_that_A": 3.7, "over_the_lowest_form_eV": {"r²SCAN": 0.69}}, {"form": "D", "Mg": {"height_A": 0.0, "neighbours_A": {"Ru": [2.63, 2.63, 2.66, 2.66, 2.69, 2.69, 2.7, 2.7, 2.78, 2.78, 2.9]}, "next_atom_beyond_those_A": 3.63, "Voronoi_volume_A3": 15.2, "from_the_nearest_Ru_site_A": 0.11, "Bader_charge_e": 1.58}, "emptiest_Ru_site_before_it_was_emptied": {"height_A": 0.0, "neighbours_A": {"Ru": [2.63, 2.63, 2.64, 2.64, 2.64, 2.64, 2.7, 2.7, 2.7, 2.7, 2.7, 2.7]}, "next_atom_beyond_those_A": 3.77, "Voronoi_volume_A3": 13.4}, "nearest_atom_to_that_site_now_A": 2.55, "Mg_to_that_A": 2.6, "over_the_lowest_form_eV": {"r²SCAN": 0.91}}, {"form": "E", "Mg": {"height_A": 0.09, "neighbours_A": {"Ru": [2.72, 2.74, 2.75, 2.75, 2.77, 2.79, 2.81, 2.82, 2.83, 2.84, 2.87]}, "next_atom_beyond_those_A": 3.72, "Voronoi_volume_A3": 16.8, "from_the_nearest_Ru_site_A": 0.13, "Bader_charge_e": 1.58}, "emptiest_Ru_site_before_it_was_emptied": {"height_A": 2.32, "neighbours_A": {"Ru": [2.6, 2.65, 2.65, 2.67, 2.67, 2.69, 2.7, 2.7, 2.73, 2.73, 2.73, 2.73]}, "next_atom_beyond_those_A": 3.75, "Voronoi_volume_A3": 13.7}, "nearest_atom_to_that_site_now_A": 2.6, "Mg_to_that_A": 2.62, "over_the_lowest_form_eV": {"r²SCAN": 1.16}}, {"form": "F", "Mg": {"height_A": 0.11, "neighbours_A": {"Ru": [2.59, 2.63, 2.65, 2.69, 2.71, 2.73, 2.73, 2.8, 2.84, 2.87, 2.9]}, "next_atom_beyond_those_A": 3.59, "Voronoi_volume_A3": 16.0, "from_the_nearest_Ru_site_A": 0.21, "Bader_charge_e": 1.58}, "emptiest_Ru_site_before_it_was_emptied": {"height_A": 1.33, "neighbours_A": {"Ru": [2.6, 2.64, 2.64, 2.65, 2.65, 2.66, 2.7, 2.7, 2.71, 2.71, 2.78, 2.78]}, "next_atom_beyond_those_A": 3.75, "Voronoi_volume_A3": 13.7}, "nearest_atom_to_that_site_now_A": 2.43, "Mg_to_that_A": 2.43, "over_the_lowest_form_eV": {"r²SCAN": 1.3}}, {"form": "G", "Mg": {"height_A": 2.2, "neighbours_A": {"Ru": [2.61, 2.67, 2.69, 2.71, 2.74, 2.77, 2.79, 2.79, 2.79, 2.83, 2.84]}, "next_atom_beyond_those_A": 3.64, "Voronoi_volume_A3": 16.2, "from_the_nearest_Ru_site_A": 0.14, "Bader_charge_e": 1.58}, "emptiest_Ru_site_before_it_was_emptied": {"height_A": 0.0, "neighbours_A": {"Ru": [2.7, 2.7, 2.71, 2.71, 2.71, 2.71, 2.73, 2.73, 2.73, 2.73, 2.78, 2.78]}, "next_atom_beyond_those_A": 3.77, "Voronoi_volume_A3": 14.6}, "nearest_atom_to_that_site_now_A": 2.59, "Mg_to_that_A": 2.59, "over_the_lowest_form_eV": {"r²SCAN": 1.54}}], "lowest_form_over_the_lowest_state_of_Mg_here_eV": {"r²SCAN": 1.42, "PBEsol": 1.53, "RPBE": 1.33}, "main_hops": [{"hop": 1, "between_forms": ["B", "B"], "atoms_that_move_A": [["Mg", 2.38]], "Mg_at_the_top": {"height_A": 1.07, "neighbours_A": {"Ru": [2.42, 2.54, 2.6, 2.69, 2.69, 2.87, 2.87, 3.0, 3.0]}, "next_atom_beyond_those_A": 3.46, "Voronoi_volume_A3": 17.3, "Bader_charge_e": 1.58}, "top_over_its_two_ends_eV": {"r²SCAN": [0.2, 0.2]}, "top_over_the_lowest_form_eV": {"r²SCAN": 0.67}}, {"hop": 2, "between_forms": ["B", "C"], "atoms_that_move_A": [["Ru", 2.25]], "Ru_at_the_top": {"height_A": 0.03, "neighbours_A": {"Ru": [2.43, 2.57, 2.58, 2.79, 2.95, 3.07], "Mg": [3.0]}, "next_atom_beyond_those_A": 3.16, "Voronoi_volume_A3": 18.1, "Bader_charge_e": 0.06, "moment_muB": 1.1}, "top_over_its_two_ends_eV": {"r²SCAN": [1.22, 1.0]}, "top_over_the_lowest_form_eV": {"r²SCAN": 1.69}}, {"hop": 3, "between_forms": ["A", "C"], "atoms_that_move_A": [["Ru", 2.68]], "Ru_at_the_top": {"height_A": 1.09, "neighbours_A": {"Ru": [2.4, 2.52, 2.56, 2.75, 2.76, 2.82, 3.02], "Mg": [2.51]}, "next_atom_beyond_those_A": 3.15, "Voronoi_volume_A3": 16.4, "Bader_charge_e": -0.21}, "top_over_its_two_ends_eV": {"r²SCAN": [1.75, 1.06]}, "top_over_the_lowest_form_eV": {"r²SCAN": 1.75}}, {"hop": 4, "between_forms": ["G", "E"], "atoms_that_move_A": [["Mg", 2.48]], "Mg_at_the_top": {"height_A": 1.24, "neighbours_A": {"Ru": [2.47, 2.48, 2.55, 2.56]}, "next_atom_beyond_those_A": 2.89, "Voronoi_volume_A3": 18.6, "Bader_charge_e": 1.57}, "top_over_its_two_ends_eV": {"r²SCAN": [0.58, 0.96]}, "top_over_the_lowest_form_eV": {"r²SCAN": 2.12}}, {"hop": 5, "between_forms": ["one that isn't listed", "one that isn't listed"], "atoms_that_move_A": [["Ru", 2.57]], "Ru_at_the_top": {"height_A": 0.65, "neighbours_A": {"Ru": [2.44, 2.46, 2.47, 2.57]}, "next_atom_beyond_those_A": 2.84, "Voronoi_volume_A3": 17.2, "Bader_charge_e": 0.04, "moment_muB": 0.47}, "top_over_the_lowest_form_eV": {"r²SCAN": 3.2}}, {"hop": 6, "between_forms": ["one that isn't listed", "one that isn't listed"], "atoms_that_move_A": [["Ru", 2.66]], "Ru_at_the_top": {"height_A": 0.65, "neighbours_A": {"Ru": [2.44, 2.45, 2.48, 2.72, 2.76, 2.84, 2.88, 2.93]}, "next_atom_beyond_those_A": 3.37, "Voronoi_volume_A3": 17.6, "Bader_charge_e": 0.04}, "top_over_the_lowest_form_eV": {"r²SCAN": 3.21}}, {"hop": 7, "between_forms": ["one that isn't listed", "one that isn't listed"], "atoms_that_move_A": [["Ru", 2.73]], "Ru_at_the_top": {"height_A": 0.03, "neighbours_A": {"Ru": [2.41, 2.43, 2.46, 2.48]}, "next_atom_beyond_those_A": 2.83, "Voronoi_volume_A3": 16.5, "Bader_charge_e": 0.03, "moment_muB": 0.67}, "top_over_the_lowest_form_eV": {"r²SCAN": 3.21}}, {"hop": 8, "between_forms": ["D", "F"], "atoms_that_move_A": [["Ru", 2.8]], "Ru_at_the_top": {"height_A": 0.68, "neighbours_A": {"Ru": [2.42, 2.44, 2.49, 2.83, 2.85, 3.02], "Mg": [2.62]}, "next_atom_beyond_those_A": 3.04, "Voronoi_volume_A3": 17.1, "Bader_charge_e": -0.12}, "top_over_its_two_ends_eV": {"r²SCAN": [2.36, 1.97]}, "top_over_the_lowest_form_eV": {"r²SCAN": 3.27}}], "lowest_route_along_[1-210]": {"hops_in_a_repeat": 5, "repeat_A": {"[1-210]": 2.7, "[30-3-2]": 0.0}, "highest_hop": 3, "migration_barrier_eV": {"r²SCAN": 1.75, "PBEsol": 1.84, "RPBE": 1.66}}, "lowest_route_along_[30-3-2]": {"hops_in_a_repeat": 19, "repeat_A": {"[1-210]": 1.35, "[30-3-2]": 8.22}, "highest_hop": 8, "migration_barrier_eV": {"r²SCAN": 3.27, "PBEsol": 3.48, "RPBE": 3.11}}}, {"defect": "Mg as an interstitial, or on a site beside an interstitial Ru atom", "not_calculated": "The learned potential put this defect's forms, and any routes that it found, over 1 eV above another's."}], "result": {"in the perfect crystal": {"carried_in_r²SCAN_by": "Mg in place of Ru, with one Ru vacancy", "activation_energy_eV": {"r²SCAN": 4.9, "PBEsol": 5.16, "RPBE": 4.54}}, "along [1-210]": {"carried_in_r²SCAN_by": "Mg in place of Ru, with one Ru vacancy", "activation_energy_eV": {"r²SCAN": 3.17, "PBEsol": 3.37, "RPBE": 2.99}}, "along [30-3-2]": {"carried_in_r²SCAN_by": "Mg in place of Ru, with one Ru vacancy", "activation_energy_eV": {"r²SCAN": 4.69, "PBEsol": 5.01, "RPBE": 4.43}}, "easiest_top_over_the_lowest_state_in_the_perfect_crystal_eV": {"r²SCAN": 2.51, "PBEsol": 2.69, "RPBE": 2.35}, "easiest_direction_less_the_perfect_crystal_eV": {"r²SCAN": -1.73, "PBEsol": -1.79, "RPBE": -1.55}, "with_the_segregation_energy_counted": {"about": "That difference plus the segregation energy is the change in the activation energy of the flux of Mg, while it's dilute and in equilibrium with the perfect crystal. A strongly bound one soon fills its sites, and then gains less.", "easiest_direction_less_the_perfect_crystal_eV": {"r²SCAN": -2.39, "PBEsol": -2.47, "RPBE": -2.19}, "agreement": "The methods agree on the sign. In r²SCAN, PBEsol and RPBE that flux has a lower activation energy along the boundary. They span 0.28 eV, or 11% of the largest."}, "log10_rates": {"about": "The common logarithm of (kT/h) exp(−E/kT), per second, with that activation energy as E. The prefactor is assumed, and entropies and correlation are left out, so it may be off by a few powers of ten.", "at_100_C": {"easiest direction": {"r²SCAN": -29.9, "PBEsol": -32.6, "RPBE": -27.5, "spread": 5.1}, "perfect crystal": {"r²SCAN": -53.3, "PBEsol": -56.8, "RPBE": -48.4, "spread": 8.4}}, "at_400_C": {"easiest direction": {"r²SCAN": -10.6, "PBEsol": -12.1, "RPBE": -9.2, "spread": 2.9}, "perfect crystal": {"r²SCAN": -23.5, "PBEsol": -25.5, "RPBE": -20.8, "spread": 4.7}}}}, "structures": {"of": "Mg in place of Ru, with one Ru vacancy, at the boundary, relaxed in r²SCAN", "cell_A": [[8.1123, 0.0, 0.0], [4.0562, 8.2173, 0.0], [0.0, 0.0, 26.9493]], "boundary_at_z_A": 13.47, "symbols": "Ru Ru Ru Ru Ru Ru Ru Ru Ru Ru Ru Ru Ru Ru Ru Ru Ru Ru Ru Ru Ru Ru Ru Ru Ru Ru Ru Ru Ru Ru Ru Ru Ru Ru Ru Ru Ru Ru Ru Ru Ru Ru Ru Ru Ru Ru Ru Ru Ru Ru Ru Ru Ru Ru Ru Ru Ru Ru Ru Ru Ru Ru Ru Ru Ru Ru Ru Ru Ru Ru Ru Ru Ru Ru Ru Ru Ru Ru Ru Ru Ru Ru Ru Ru Ru Ru Ru Ru Ru Ru Ru Ru Ru Ru Ru Ru Ru Ru Ru Ru Ru Ru Ru Ru Ru Ru Ru Ru Ru Ru Ru Ru Ru Ru Ru Ru Ru Ru Ru Ru Ru Ru Ru Ru Ru Ru Ru Ru Ru Ru Mg", "lowest_form_A": [[2.03, 3.55, 0.0], [-0.68, 7.32, 0.0], [2.03, 1.07, 1.26], [0.68, 5.48, 1.33], [0.68, 5.48, 25.62], [2.03, 1.07, 25.69], [4.73, 3.55, 0.0], [2.03, 7.32, 0.0], [4.73, 1.07, 1.26], [3.38, 5.48, 1.33], [3.38, 5.48, 25.62], [4.73, 1.07, 25.69], [7.44, 3.55, 0.0], [4.73, 7.32, 0.0], [7.44, 1.07, 1.26], [6.08, 5.48, 1.33], [6.08, 5.48, 25.62], [7.44, 1.07, 25.69], [0.68, 3.08, 2.33], [-0.68, 7.54, 2.62], [-0.68, 5.1, 3.58], [2.03, 1.34, 3.85], [0.67, 7.1, 4.83], [0.68, 3.34, 5.0], [0.68, 0.89, 6.05], [-0.68, 5.33, 6.24], [2.03, 2.9, 7.26], [0.67, 7.33, 7.46], [0.67, 4.89, 8.48], [0.69, 1.12, 8.67], [-0.68, 6.91, 9.72], [2.02, 3.13, 9.91], [2.04, 0.67, 10.87], [0.68, 5.13, 11.16], [0.68, 2.72, 12.14], [-0.68, 4.5, 13.5], [1.99, 0.97, 13.49], [0.68, 2.72, 14.83], [0.67, 5.14, 15.78], [2.05, 0.66, 16.08], [2.02, 3.14, 17.04], [-0.68, 6.92, 17.23], [0.69, 1.12, 18.28], [0.67, 4.89, 18.46], [0.67, 7.33, 19.49], [2.03, 2.9, 19.69], [-0.68, 5.33, 20.71], [0.68, 0.89, 20.9], [0.68, 3.34, 21.94], [0.68, 7.1, 22.12], [2.03, 1.35, 23.1], [-0.68, 5.1, 23.37], [-0.68, 7.54, 24.32], [0.68, 3.08, 24.62], [3.38, 3.08, 2.33], [2.03, 7.54, 2.62], [2.03, 5.1, 3.58], [4.73, 1.34, 3.85], [3.38, 7.1, 4.83], [3.38, 3.33, 5.02], [3.38, 0.89, 6.05], [2.03, 5.34, 6.24], [4.73, 2.9, 7.26], [3.38, 7.32, 7.46], [3.38, 4.88, 8.49], [3.38, 1.12, 8.68], [2.02, 6.88, 9.65], [4.74, 3.13, 9.91], [4.72, 0.67, 10.87], [3.38, 5.13, 11.16], [3.38, 2.71, 12.16], [2.08, 7.15, 12.22], [1.99, 4.69, 13.48], [4.76, 0.97, 13.49], [2.06, 7.15, 14.72], [3.38, 2.72, 14.79], [3.38, 5.14, 15.79], [4.71, 0.66, 16.08], [4.74, 3.14, 17.04], [2.02, 6.88, 17.3], [3.38, 1.13, 18.27], [3.38, 4.88, 18.46], [3.38, 7.33, 19.48], [4.73, 2.9, 19.69], [2.03, 5.34, 20.71], [3.38, 0.89, 20.9], [3.38, 3.33, 21.93], [3.38, 7.1, 22.12], [4.73, 1.35, 23.1], [2.03, 5.1, 23.37], [2.03, 7.54, 24.33], [3.38, 3.08, 24.62], [6.08, 3.08, 2.33], [4.73, 7.54, 2.62], [4.73, 5.1, 3.58], [7.44, 1.34, 3.85], [6.08, 7.1, 4.83], [6.08, 3.34, 5.0], [6.08, 0.89, 6.05], [4.73, 5.34, 6.24], [7.44, 2.89, 7.25], [6.09, 7.33, 7.46], [6.09, 4.89, 8.48], [6.08, 1.12, 8.67], [4.74, 6.88, 9.65], [7.44, 3.13, 9.92], [7.44, 0.7, 10.85], [6.08, 5.13, 11.16], [6.08, 2.72, 12.14], [4.68, 7.15, 12.22], [4.76, 4.69, 13.48], [7.44, 0.9, 13.47], [4.71, 7.15, 14.72], [6.08, 2.72, 14.82], [6.09, 5.14, 15.78], [7.44, 0.69, 16.1], [7.44, 3.12, 17.04], [4.74, 6.88, 17.3], [6.08, 1.12, 18.28], [6.09, 4.89, 18.46], [6.09, 7.33, 19.49], [7.44, 2.89, 19.7], [4.73, 5.34, 20.71], [6.08, 0.89, 20.9], [6.08, 3.34, 21.94], [6.08, 7.1, 22.12], [7.44, 1.34, 23.1], [4.73, 5.1, 23.37], [4.73, 7.54, 24.33], [6.08, 3.08, 24.62], [-0.67, 6.99, 12.93]], "top_of_the_easiest_route_A": [[2.03, 3.55, 0.0], [-0.68, 7.32, 0.0], [2.03, 1.07, 1.26], [0.68, 5.48, 1.33], [0.68, 5.48, 25.62], [2.03, 1.07, 25.69], [4.73, 3.55, 0.0], [2.03, 7.32, 0.0], [4.73, 1.07, 1.26], [3.38, 5.48, 1.33], [3.38, 5.48, 25.62], [4.73, 1.07, 25.69], [7.44, 3.55, 0.0], [4.73, 7.32, 0.0], [7.44, 1.07, 1.26], [6.08, 5.48, 1.33], [6.08, 5.48, 25.62], [7.44, 1.07, 25.69], [0.67, 3.08, 2.33], [-0.68, 7.54, 2.62], [-0.68, 5.1, 3.58], [2.02, 1.35, 3.85], [0.66, 7.11, 4.83], [0.66, 3.34, 5.01], [0.66, 0.89, 6.06], [-0.69, 5.34, 6.24], [2.01, 2.9, 7.26], [0.66, 7.33, 7.46], [0.66, 4.9, 8.49], [0.65, 1.12, 8.67], [-0.7, 6.91, 9.65], [1.99, 3.14, 9.9], [1.99, 0.71, 10.85], [0.67, 5.1, 11.16], [0.67, 2.7, 12.18], [-0.66, 4.6, 13.52], [2.02, 0.93, 13.5], [0.7, 2.69, 14.82], [0.73, 5.0, 15.89], [2.09, 0.62, 16.06], [2.06, 3.08, 17.06], [-0.62, 6.89, 17.22], [0.7, 1.11, 18.26], [0.7, 4.86, 18.49], [0.7, 7.32, 19.48], [2.05, 2.89, 19.7], [-0.66, 5.33, 20.71], [0.69, 0.88, 20.88], [0.69, 3.34, 21.94], [0.69, 7.1, 22.12], [2.04, 1.34, 23.1], [-0.67, 5.1, 23.37], [-0.67, 7.54, 24.32], [0.68, 3.08, 24.62], [3.37, 3.08, 2.32], [2.02, 7.54, 2.62], [2.02, 5.1, 3.58], [4.72, 1.35, 3.85], [3.37, 7.11, 4.84], [3.37, 3.33, 5.03], [3.36, 0.89, 6.05], [2.01, 5.34, 6.24], [4.71, 2.9, 7.26], [3.35, 7.32, 7.48], [3.35, 4.89, 8.5], [3.36, 1.12, 8.69], [1.99, 6.9, 9.74], [4.72, 3.14, 9.91], [4.71, 0.7, 10.86], [3.35, 5.14, 11.19], [3.37, 2.71, 12.16], [2.01, 7.12, 12.39], [1.98, 4.69, 13.48], [4.77, 0.99, 13.49], [0.33, 6.96, 14.56], [3.39, 2.74, 14.8], [3.42, 5.14, 15.8], [4.76, 0.73, 16.13], [4.75, 3.19, 17.04], [2.04, 6.92, 17.21], [3.41, 1.12, 18.28], [3.39, 4.89, 18.47], [3.39, 7.32, 19.47], [4.75, 2.91, 19.69], [2.05, 5.33, 20.72], [3.4, 0.88, 20.9], [3.39, 3.33, 21.94], [3.39, 7.1, 22.12], [4.74, 1.34, 23.1], [2.04, 5.1, 23.37], [2.03, 7.54, 24.32], [3.38, 3.08, 24.62], [6.08, 3.08, 2.33], [4.73, 7.54, 2.62], [4.72, 5.1, 3.58], [7.43, 1.34, 3.85], [6.07, 7.1, 4.83], [6.07, 3.34, 5.01], [6.07, 0.89, 6.06], [4.71, 5.34, 6.24], [7.42, 2.9, 7.26], [6.06, 7.33, 7.45], [6.06, 4.89, 8.48], [6.05, 1.12, 8.67], [4.72, 6.89, 9.66], [7.42, 3.14, 9.91], [7.39, 0.69, 10.87], [6.03, 5.1, 11.13], [6.08, 2.73, 12.14], [4.6, 7.14, 12.23], [4.74, 4.71, 13.5], [7.45, 0.91, 13.49], [4.72, 7.17, 14.72], [6.1, 2.73, 14.8], [6.13, 5.17, 15.76], [7.42, 0.65, 16.08], [7.46, 3.11, 17.05], [4.76, 6.89, 17.29], [6.1, 1.12, 18.28], [6.12, 4.9, 18.46], [6.12, 7.33, 19.48], [7.46, 2.89, 19.7], [4.75, 5.34, 20.71], [6.1, 0.88, 20.9], [6.1, 3.33, 21.93], [6.1, 7.1, 22.12], [7.44, 1.34, 23.1], [4.74, 5.1, 23.38], [4.74, 7.54, 24.33], [6.09, 3.08, 24.62], [-0.82, 7.06, 12.34]]}, "run_times": ["search for forms and paths on the learned potential PET-MAD, 24 runs (95 to 132 atoms): 2 to 3,198 s each on 8 vCPUs (AMD EPYC, Intel Xeon).", "search for forms and paths on the learned potential PET-MAD, 2 runs (131 to 133 atoms): 896 to 3,758 s each on 16 vCPUs (AMD EPYC, Intel Xeon).", "force constants on the learned potential PET-MAD, from which DFT's optimiser starts, 17 runs (131 to 132 atoms): 38 to 294 s each on 8 vCPUs (AMD EPYC, Intel Xeon).", "r²SCAN relaxations of forms, paths and saddles in the DFT code, 22 runs (131 to 132 atoms): 12 to 120 s each on one H100.", "r²SCAN single point, with a search for lower electronic states, in the DFT code, 16 runs (131 to 132 atoms): 47 to 131 s each on one H100.", "PBEsol stresses of the perfect crystal, for its lattice, in the DFT code (2 atoms): 13 s on 16 vCPUs (AMD EPYC).", "PBEsol single point, with a search for lower electronic states, in the DFT code, 6 runs (131 to 132 atoms): 22 to 28 s each on one H100.", "RPBE stresses of the perfect crystal, for its lattice, in the DFT code (2 atoms): 13 s on 16 vCPUs (AMD EPYC).", "RPBE single point, with a search for lower electronic states, in the DFT code, 6 runs (131 to 132 atoms): 28 to 67 s each on one H100.", "r²SCAN single point, with a search for lower electronic states, in the DFT code (132 atoms): 51 s on one H200.", "PBEsol single point, with a search for lower electronic states, in the DFT code (132 atoms): 24 s on one H200.", "RPBE single point, with a search for lower electronic states, in the DFT code (132 atoms): 26 s on one H200.", "r²SCAN relaxations of forms, paths and saddles in the DFT code, 8 runs (95 to 96 atoms): 200 to 786 s each on 8 vCPUs (AMD EPYC, AMD EPYC 9755).", "r²SCAN single point, with a search for lower electronic states, in the DFT code, 8 runs (95 to 96 atoms): 676 to 1,234 s each on 8 vCPUs (AMD EPYC, AMD EPYC 9755).", "PBEsol single point, with a search for lower electronic states, in the DFT code, 5 runs (95 to 96 atoms): 238 to 460 s each on 8 vCPUs (AMD EPYC, Intel Xeon).", "RPBE single point, with a search for lower electronic states, in the DFT code, 5 runs (95 to 96 atoms): 251 to 558 s each on 8 vCPUs (AMD EPYC, AMD EPYC 9755, Intel Xeon)."]}